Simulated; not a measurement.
{"formula": "Sr2GaNbO6", "space_group": "C2/m", "property": "band gap", "method": {"name": "HSE06, without phonons or spin–orbit coupling, but for the values that name the coupling", "program": "dft"}, "values": {"band_gap_eV": 4.96, "gap_type": "direct", "valence_top_at": "Γ", "conduction_bottom_at": "Γ", "least_direct_gap_eV": 4.96, "band_gap_with_spin_orbit_eV": 4.94}, "measured": ["Measured on Sr2GaNbO6 (I4/m): band gap 3.8 eV (powder, diffuse reflectance)."], "structure": {"cell": {"a": 9.652, "b": 5.574, "c": 5.593, "beta": 125.4}, "sites": [["Sr", "4i", 0.2503, 0, 0.7516], ["Ga", "2a", 0, 0, 0], ["Nb", "2d", 0, 0.5, 0.5], ["O", "4i", 0.2499, 0, 0.2887], ["O", "8j", 0.0199, 0.2498, 0.7699]], "relaxed_in": "r²SCAN", "starting_structure": "a calculated one from the Alexandria database"}, "ground_state": {"method": "r²SCAN", "program": "dft", "energy_above_hull_meV_per_atom": 0, "band_gap_eV": 3.9, "magnetic_order": "none"}, "notes_on_the_results": {"notes": ["The gap with spin–orbit coupling is HSE06's, less the 0.02 eV that the coupling takes from the gap in r²SCAN on this structure.", "The remaining notes are on the crystal's structure and ground state.", "The crystal's relaxation began in space group P2_1/c with 20 atoms in the primitive cell, and ended within 0.03 Å of the higher symmetry of space group C2/m."], "on_the_method": {"known_error": "In our tests on 35 oxides of early transition metals to which it gave over 4 eV, HSE06's gap was always wider than the measured one, mostly an edge of absorption, by 1.0 eV on average."}}, "run_times": {"this_property": ["HSE06 single point with band energies (10 atoms, 48 k-points, bands at 7 k-points): 13 s on 16 vCPUs (AMD EPYC).", "r²SCAN+SOC single point with band energies (10 atoms, 4×4×4 k-mesh, with a search for the band edges over many further k-points): 9 s on 16 vCPUs (AMD EPYC).", "Together these used 5.9 vCPU-minutes.", "Of these, the runs added for a study of the band edges with spin–orbit coupling (methods run: r²SCAN+SOC) used 2.4 vCPU-minutes.", "A calculation may also rest on runs that weren't added for it."]}}